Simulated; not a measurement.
{"material": "amorphous SiO₂/largely crystalline HfO₂ with an oxide layer of 50% Ge and 50% V, at 3.6×10¹⁴ cations/cm²", "family": "thinner and thicker dipole layers between amorphous silica and largely crystalline hafnia", "design": {"dopant": "V", "codopant": "Ge", "share": 50, "cations": 4}, "added_cations_1e14_per_cm2": {"Ge": 1.81, "V": 1.81}, "method": "Learned potentials made this structure. NEP89 quenched the two films, and PET-MAD relaxed them, and then, with every mass set to 25 u, melted the middle of the stack at 5000 K, held it at 3200 K for 4.5 ps, cooled it to 1400 K in 9 ps and then to 100 K, and relaxed it. r²SCAN at 500 eV (PAW, Γ point, dipole correction) then relaxed it for up to 12 steps, towards 0.12 eV/Å. Atoms tagged 0 stayed where the potentials put them, and those tagged 2 moved as one body. The undoped stacks' and crystalline oxides' values were calculated beforehand in the DFT code, with the same PAW files. A threshold shift is the vacuum step of a blank, which is the same stack with a layer of HfO₂, less this stack's. The blank's layer has as many cations as this one. What HSE06 adds to the blank is taken from a blank with eight. No cell was tested for whether bonds still join the silica to the hafnia.", "check_against_measurements": "At this dose the method failed its check. With La, Al and Y, mean shifts from the blank were 0.165 V off, where predicting no shift gives 0.166, though the three came out in the measured order. From the stack with no layer, which wasn't the check's zero, they were 0.05 V off. The measured values were interpolated or scaled from other doses, and the other elements and quantities are unchecked at this one. No measured shift was compared for Ge. No measured shift was compared for V.", "limits": "There is no silicon channel, gate metal or fixed charge, and the layer was put at the interface by hand. The potentials have no explicit long-range electrostatics. PET-MAD's energies favour large dipoles more than r²SCAN's do, so it probably exaggerates differences between layers. The slab's free faces can set its gap. The melt's height is fixed by an assumed volume for each oxide, which the added thickness mostly repeats.", "note": "This is one small glass. Its step scatters from glass to glass by 0.6 to 1.2 V, depending on the layer, so only the mean of many is a prediction. A state's shares are as the DFT code divides it among the atoms, and another division would give other shares.", "zero_of_the_shifts": "The blank only adds HfO₂ to HfO₂, which should shift nothing, yet its vacuum step lies 0.21 ± 0.05 V from that of the stack with no layer, for an unknown cause. So the zero of these shifts is unsure by about that much, and those from the blank were mostly more negative than the measured ones. This layer's mean shift is negative from the blank and positive from the stack with no layer, so the calculation doesn't show which way it moves a threshold.", "threshold_shift_of_all_cells_V": {"mean": -0.14, "standard_error": 0.072, "cells": 121, "mean_from_the_stack_with_no_layer": 0.063}, "r2SCAN": {"vacuum_step_hafnia_less_silica_eV": -0.795, "slab_gap_eV": 2.265, "highest_filled_state_shares": {"O": 0.94, "Si": 0.0, "Hf": 0.05, "V": 0.0, "Ge": 0.0}, "lowest_empty_state_shares": {"O": 0.25, "Si": 0.0, "Hf": 0.04, "V": 0.71, "Ge": 0.0}, "threshold_shift_V": -0.633, "largest_force_left_eV_per_angstrom": 0.115, "dopants": {"Ge": {"effective_coordination_number": 3.99, "oxygen_bond_angstrom": 1.768, "share_of_its_oxygens_on_Si": 0.25, "share_of_its_oxygens_on_Hf": 0.75}, "V": {"effective_coordination_number": 3.82, "oxygen_bond_angstrom": 1.723, "share_of_its_oxygens_on_Si": 0.12, "share_of_its_oxygens_on_Hf": 0.88}}, "Si_O_Si_bridges": 41, "oxygens_on_one_Si": 14, "O_O_bonds": 0}, "structure_from_the_learned_potentials": {"cell_angstrom": [10.5, 10.5, 28.0], "elements": "O O O O O Si Si O O O O O O O Si O O Si O O O Si Si Si Si O O Si O O O Si O Si O O O O O O O Si O O O Si O Si O O Si Si O O Si O Si O O Si Si O O O Si O Si O O Si O Si O O O O Hf Hf O Hf Hf O O O O O O O O Hf O O Hf Hf O Hf O Hf Hf O O O Hf O Hf Hf O Hf O Hf O O O O Hf O Hf Hf O Hf O Hf O Hf O O O O O O O O O O O O O O O Hf Hf Hf O O O O O V O O O O V Ge O O Ge", "tags": "0001000011000001111000010111010011111001001001101011111011010011100111102112122122111112222121222111112112221121221212221112111222121122212121121111111111111", "positions_angstrom": [[8.595, 2.858, 5.33], [7.49, 2.323, 7.64], [4.572, 2.184, 7.924], [4.385, 6.888, 12.42], [8.938, 7.068, 8.581], [7.246, 3.088, 6.231], [4.482, 1.883, 6.335], [7.182, 4.684, 6.514], [4.829, 1.254, 13.429], [5.13, 9.711, 10.021], [0.291, 10.341, 7.994], [3.583, 8.041, 5.878], [9.866, 8.601, 6.288], [5.073, 6.066, 6.442], [10.054, 2.414, 5.932], [9.579, 2.309, 14.355], [1.677, 6.647, 12.291], [4.558, 3.122, 9.368], [3.785, 4.556, 9.423], [5.875, 2.416, 5.651], [7.478, 7.368, 6.48], [3.532, 6.531, 6.482], [8.811, 2.454, 8.562], [2.983, 7.651, 12.16], [6.568, 6.095, 7.017], [9.109, 3.506, 9.772], [2.497, 0.163, 10.031], [6.726, 4.121, 11.338], [2.935, 6.519, 8.003], [1.286, 5.565, 10.045], [10.207, 0.818, 5.594], [3.209, 9.513, 6.466], [0.042, 4.294, 11.869], [9.236, 0.056, 11.663], [2.607, 4.238, 12.073], [3.766, 2.272, 10.599], [8.877, 1.102, 9.369], [2.65, 5.409, 5.668], [6.499, 6.269, 8.638], [6.061, 3.34, 10.02], [4.184, 0.282, 6.09], [2.167, 3.931, 6.209], [1.201, 7.105, 15.15], [8.343, 9.506, 8.107], [10.048, 2.59, 7.542], [7.624, 6.703, 9.697], [5.87, 9.862, 15.168], [9.527, 10.202, 9.004], [7.522, 5.483, 10.811], [0.786, 3.398, 5.506], [1.409, 5.189, 11.653], [2.262, 1.567, 10.717], [9.988, 9.688, 10.464], [3.032, 8.248, 10.637], [2.875, 3.638, 15.604], [2.064, 4.099, 7.844], [3.523, 9.456, 9.662], [2.071, 1.457, 12.342], [1.741, 9.798, 5.87], [10.178, 3.023, 10.915], [8.673, 8.107, 7.312], [3.147, 9.31, 8.068], [9.947, 10.139, 13.05], [7.4, 0.817, 13.638], [6.401, 9.371, 11.054], [3.262, 2.797, 5.805], [2.335, 5.307, 8.914], [7.128, 8.005, 10.53], [5.804, 9.418, 12.564], [5.936, 0.084, 13.733], [7.669, 10.397, 11.217], [0.245, 10.005, 6.404], [3.759, 2.816, 22.603], [7.267, 1.207, 17.315], [6.794, 3.136, 15.104], [1.318, 2.815, 22.664], [8.871, 0.977, 18.507], [2.467, 4.564, 22.238], [8.967, 8.064, 20.649], [0.55, 1.12, 13.855], [10.378, 6.314, 21.139], [9.008, 9.819, 22.6], [4.802, 1.016, 17.088], [4.971, 2.889, 18.996], [1.245, 10.246, 15.258], [4.708, 9.745, 18.924], [1.059, 2.488, 10.149], [9.007, 2.819, 22.602], [6.566, 2.816, 22.657], [2.466, 1.064, 22.237], [6.247, 1.067, 20.839], [10.02, 4.926, 16.816], [7.713, 4.566, 22.231], [3.591, 4.569, 18.455], [1.317, 9.813, 22.662], [10.38, 2.816, 21.134], [8.97, 1.073, 20.646], [3.689, 2.802, 12.944], [3.431, 1.463, 18.548], [0.005, 8.292, 17.124], [2.167, 4.828, 16.384], [3.994, 4.162, 14.492], [2.466, 8.063, 22.24], [5.459, 4.314, 12.381], [0.869, 6.277, 17.053], [5.128, 6.317, 21.129], [6.242, 4.567, 20.84], [7.714, 8.065, 22.232], [2.786, 8.542, 16.734], [5.984, 2.834, 16.954], [3.719, 1.067, 20.652], [9.778, 1.658, 11.748], [6.566, 6.317, 22.655], [3.76, 9.819, 22.609], [9.024, 8.094, 18.571], [3.718, 8.07, 20.652], [3.849, 7.884, 18.506], [7.716, 1.067, 22.229], [0.995, 1.065, 20.848], [10.382, 9.814, 21.133], [4.861, 6.272, 19.094], [9.024, 4.552, 18.458], [2.344, 3.049, 18.908], [5.129, 2.816, 21.13], [7.394, 3.704, 18.002], [9.837, 2.728, 18.951], [9.989, 0.622, 16.832], [0.993, 4.567, 20.852], [1.319, 6.314, 22.67], [3.762, 6.317, 22.606], [1.918, 0.201, 17.921], [6.567, 9.817, 22.657], [10.17, 6.352, 18.988], [7.79, 6.517, 17.815], [8.964, 4.572, 20.647], [3.715, 4.57, 20.65], [9.008, 6.316, 22.611], [5.259, 4.937, 16.994], [0.995, 8.061, 20.851], [6.015, 9.976, 17.158], [5.128, 9.817, 21.134], [5.11, 5.768, 13.872], [7.657, 9.487, 18.292], [6.244, 8.067, 20.84], [2.172, 2.56, 14.598], [2.412, 6.349, 18.418], [5.455, 7.892, 17.17], [0.752, 10.006, 16.906], [2.753, 8.719, 13.392], [7.778, 3.312, 12.304], [6.559, 6.339, 15.081], [10.084, 9.854, 19.072], [2.594, 8.012, 15.064], [7.876, 2.481, 13.91], [3.736, 3.016, 16.814], [3.78, 6.838, 15.003], [6.315, 6.352, 16.841]]}, "structure_after_r2SCAN": {"cell_angstrom": [10.5, 10.5, 28.0], "elements": "O O O O O Si Si O O O O O O O Si O O Si O O O Si Si Si Si O O Si O O O Si O Si O O O O O O O Si O O O Si O Si O O Si Si O O Si O Si O O Si Si O O O Si O Si O O Si O Si O O O O Hf Hf O Hf Hf O O O O O O O O Hf O O Hf Hf O Hf O Hf Hf O O O Hf O Hf Hf O Hf O Hf O O O O Hf O Hf Hf O Hf O Hf O Hf O O O O O O O O O O O O O O O Hf Hf Hf O O O O O V O O O O V Ge O O Ge", "tags": "0001000011000001111000010111010011111001001001101011111011010011100111102112122122111112222121222111112112221121221212221112111222121122212121121111111111111", "positions_angstrom": [[8.595, 2.858, 5.33], [7.49, 2.323, 7.64], [4.572, 2.184, 7.924], [4.279, 6.974, 12.342], [8.938, 7.068, 8.581], [7.246, 3.088, 6.231], [4.482, 1.883, 6.335], [7.182, 4.684, 6.514], [4.714, 1.362, 13.326], [5.09, 9.764, 9.975], [0.291, 10.341, 7.994], [3.583, 8.041, 5.878], [9.866, 8.601, 6.288], [5.073, 6.066, 6.442], [10.054, 2.414, 5.932], [9.417, 2.478, 14.297], [1.576, 6.729, 12.229], [4.537, 3.143, 9.35], [3.779, 4.584, 9.417], [5.875, 2.416, 5.651], [7.478, 7.368, 6.48], [3.532, 6.531, 6.482], [8.811, 2.454, 8.562], [2.879, 7.735, 12.087], [6.568, 6.095, 7.017], [9.064, 3.542, 9.738], [2.459, 0.23, 9.981], [6.652, 4.209, 11.303], [2.935, 6.519, 8.003], [1.232, 5.617, 9.979], [10.207, 0.818, 5.594], [3.209, 9.513, 6.466], [-0.03, 4.362, 11.824], [9.175, 0.109, 11.645], [2.53, 4.322, 11.95], [3.721, 2.32, 10.573], [8.89, 1.108, 9.364], [2.65, 5.409, 5.668], [6.499, 6.269, 8.638], [6.031, 3.395, 9.987], [4.184, 0.282, 6.09], [2.167, 3.931, 6.209], [1.02, 7.316, 14.969], [8.343, 9.506, 8.107], [10.048, 2.59, 7.542], [7.608, 6.748, 9.691], [5.68, 9.994, 15.07], [9.527, 10.202, 9.004], [7.504, 5.549, 10.812], [0.786, 3.398, 5.506], [1.32, 5.272, 11.59], [2.211, 1.624, 10.68], [9.953, 9.711, 10.481], [2.945, 8.304, 10.566], [2.648, 3.856, 15.468], [2.064, 4.099, 7.844], [3.485, 9.515, 9.643], [1.985, 1.542, 12.294], [1.741, 9.798, 5.87], [10.137, 3.081, 10.879], [8.673, 8.107, 7.312], [3.147, 9.31, 8.068], [9.831, 10.234, 13.06], [7.272, 0.94, 13.593], [6.357, 9.434, 11.006], [3.262, 2.797, 5.805], [2.335, 5.307, 8.914], [7.09, 8.067, 10.484], [5.733, 9.51, 12.499], [5.818, 0.199, 13.644], [7.617, 10.465, 11.174], [0.245, 10.005, 6.404], [3.517, 3.075, 22.413], [7.054, 1.473, 17.155], [6.582, 3.349, 14.932], [1.075, 3.074, 22.474], [8.676, 1.226, 18.311], [2.224, 4.824, 22.048], [8.725, 8.323, 20.459], [0.39, 1.297, 13.775], [10.136, 6.573, 20.949], [8.765, 10.079, 22.409], [4.588, 1.256, 16.903], [4.752, 3.142, 18.813], [1.119, 10.421, 15.141], [4.483, 9.999, 18.753], [1.006, 2.542, 10.105], [8.765, 3.078, 22.412], [6.323, 3.076, 22.466], [2.223, 1.323, 22.047], [6.004, 1.326, 20.648], [9.807, 5.183, 16.631], [7.47, 4.825, 22.04], [3.346, 4.816, 18.282], [1.075, 10.072, 22.472], [10.138, 3.075, 20.943], [8.727, 1.332, 20.456], [3.582, 2.912, 12.878], [3.213, 1.707, 18.37], [-0.226, 8.528, 16.926], [1.96, 5.062, 16.235], [3.806, 4.324, 14.378], [2.224, 8.322, 22.049], [5.378, 4.432, 12.322], [0.652, 6.527, 16.882], [4.886, 6.576, 20.939], [6.0, 4.826, 20.649], [7.471, 8.325, 22.041], [2.569, 8.751, 16.591], [5.758, 3.079, 16.802], [3.477, 1.326, 20.462], [9.734, 1.723, 11.723], [6.324, 6.576, 22.465], [3.517, 10.078, 22.419], [8.801, 8.343, 18.391], [3.475, 8.33, 20.462], [3.617, 8.129, 18.338], [7.474, 1.326, 22.039], [0.752, 1.325, 20.658], [10.139, 10.073, 20.942], [4.638, 6.511, 18.9], [8.798, 4.813, 18.27], [2.114, 3.286, 18.732], [4.886, 3.075, 20.94], [7.158, 4.008, 17.805], [9.603, 2.987, 18.754], [9.81, 0.86, 16.635], [0.75, 4.826, 20.662], [1.077, 6.573, 22.48], [3.52, 6.576, 22.416], [1.723, 0.398, 17.79], [6.325, 10.076, 22.467], [9.958, 6.612, 18.801], [7.568, 6.776, 17.688], [8.722, 4.832, 20.457], [3.473, 4.83, 20.459], [8.765, 6.575, 22.42], [5.015, 5.191, 16.786], [0.752, 8.32, 20.66], [5.804, 10.224, 17.038], [4.886, 10.076, 20.943], [4.987, 5.898, 13.827], [7.458, 9.761, 18.149], [6.002, 8.327, 20.65], [1.962, 2.754, 14.484], [2.18, 6.593, 18.261], [5.237, 8.139, 17.035], [0.551, 10.218, 16.772], [2.638, 8.868, 13.253], [7.694, 3.364, 12.221], [6.424, 6.584, 14.977], [9.892, 10.101, 18.868], [2.428, 8.196, 14.924], [7.723, 2.611, 13.848], [3.512, 3.242, 16.674], [3.615, 7.011, 14.889], [6.094, 6.604, 16.72]]}, "run_times": ["melt and quench of 2 cells with the learned potential PET-MAD, 64 runs (157 atoms): 1,964 to 4,456 s each on 4 vCPUs (AMD EPYC, Intel Xeon).", "r²SCAN relaxation, 128 runs (157 atoms): 90 to 927 s each on 16 vCPUs (AMD EPYC, Intel Xeon).", "HSE06 single point, 4 runs (157 atoms): 409 to 701 s each on 16 vCPUs (AMD EPYC)."]}